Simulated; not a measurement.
{"formula": "KNaO", "space_group": "P4/nmm", "property": "lattice thermal conductivity", "of": {"temperature_K": 300}, "method": {"name": "the phonons' Boltzmann equation with three-phonon, four-phonon and isotope scattering, and wave-like tunnelling between branches, on forces from r²SCAN", "program": "The DFT code, phono3py 4.13 and FourPhonon 1.3, with our own scripts for the force constants", "known_error": "In our test of r²SCAN near 300 K on 7 crystals with such strongly damped phonons, it was typically a factor of 1.4 from the measured value, and mostly too low."}, "notes": ["The crystal is taken as perfectly ordered, and any mixing of its elements on one kind of site, as in a solid solution, would usually lower the conductivity, and greatly if their masses differ widely.", "The conductivity is a mean over directions, for the perfect lattice as it is at 0 K, whether or not that survives to this temperature.", "The force constants were fitted to the forces in 108 randomly displaced supercells, with Born charges found by perturbation theory with r²SCAN.", "The strongest bonds set the cubic forces' share, which says little of a loosely held atom.", "The carriers' medians are weighted by the heat that each mode carries, and that of the free path needn't be the product of the other two. These medians follow whichever modes still carry the heat, so more scattering can raise them.", "Branches are counted from the lowest at each wavevector.", "The phonons' mesh has 2,025 wavevectors, and a listed mode's share of the heat is that of all its equivalent wavevectors together. The modes nearest Γ also stand for the longer waves that the mesh misses, so their shares, and those of the lowest frequencies, depend on the mesh. The four-phonon rates are sampled at random, so the lifetime and share of a mode that is scattered mostly that way can be far off.", "Tunnelling between branches is in the conductivity, and is left out of the shares of the heat and of the medians.", "Wavevectors q are in the reciprocal axes of the conventional cell.", "The remaining notes are on the crystal's structure and ground state.", "The gap in r²SCAN is typically 20 to 30% too narrow, by our tests."], "caution": "Some of these results are doubtful; see the notes after them.", "structure": {"origin_choice": 2, "cell": {"a": 3.966, "c": 6.175}, "sites": [["K", "2c", 0.25, 0.25, 0.365], ["Na", "2a", 0.75, 0.25, 0], ["O", "2c", 0.25, 0.25, 0.7937]], "relaxed_in": "r²SCAN", "starting_structure": "a calculated one from the Materials Project"}, "values": {"conductivity_W_per_m_K": 2.2, "conductivity_by_axis_W_per_m_K": {"a": 2.5, "b": 2.5, "c": 1.6}, "isotopically_pure_conductivity_W_per_m_K": 2.2, "conductivity_in_100_nm_grains_W_per_m_K": 2.0, "conductivity_by_axis_within_one_100_nm_grain_W_per_m_K": {"a": 2.3, "b": 2.3, "c": 1.3}, "frequency_below_which_heat_is_carried_in_100_nm_grains_cm-1": {"50%": 125, "90%": 292}, "percent_of_heat_by_the_lowest_three_branches_in_100_nm_grains": 42, "lattice_thermal_diffusivity_mm2_per_s": 0.94, "isochoric_heat_capacity_MJ_per_m3_K": 2.33, "heat_carriers": {"median_free_path_nm": 1.9, "median_speed_km_per_s": 2.5, "median_lifetime_ps": 0.83, "percent_of_heat_capacity_that_carries_half_the_heat": 7.6}, "frequency_below_which_heat_is_carried_cm-1": {"50%": 104, "90%": 279}, "percent_of_heat_by_frequency_cm-1": {"0 to 50": 31, "50 to 100": 18, "100 to 150": 13, "150 to 200": 12, "200 to 250": 12, "250 to 300": 6, "300 to 350": 5, "over 350": 3}, "percent_of_heat_by_branch": {"1": 13, "2": 17, "3": 18, "4": 4, "5": 5, "6": 3, "7 to 18": 40}, "modes_that_carry_the_most_heat": [{"branch": 3, "at": "q = (1/15, 0, 0)", "equivalent_wavevectors": 4, "frequency_cm-1": 30, "speed_km_per_s": 5.3, "lifetime_ps": 15, "percent_of_heat": 3.4}, {"branch": 3, "at": "q = (0, 0, 1/9)", "equivalent_wavevectors": 2, "frequency_cm-1": 31, "speed_km_per_s": 5.2, "lifetime_ps": 22, "percent_of_heat": 2.7}, {"branch": 2, "at": "q = (1/15, 0, 1/9)", "equivalent_wavevectors": 8, "frequency_cm-1": 23, "speed_km_per_s": 2.7, "lifetime_ps": 21, "percent_of_heat": 2.2}, {"branch": 3, "at": "q = (1/15, 0, 1/9)", "equivalent_wavevectors": 8, "frequency_cm-1": 41, "speed_km_per_s": 4.9, "lifetime_ps": 6.3, "percent_of_heat": 2.2}, {"branch": 2, "at": "q = (1/15, 0, 0)", "equivalent_wavevectors": 4, "frequency_cm-1": 16, "speed_km_per_s": 2.8, "lifetime_ps": 32, "percent_of_heat": 2.0}, {"branch": 1, "at": "q = (1/15, 0, 0)", "equivalent_wavevectors": 4, "frequency_cm-1": 13, "speed_km_per_s": 2.5, "lifetime_ps": 28, "percent_of_heat": 1.4}, {"branch": 2, "at": "q = (1/15, 1/15, 1/9)", "equivalent_wavevectors": 8, "frequency_cm-1": 30, "speed_km_per_s": 3.0, "lifetime_ps": 10, "percent_of_heat": 1.2}, {"branch": 1, "at": "q = (1/15, 0, 1/9)", "equivalent_wavevectors": 8, "frequency_cm-1": 21, "speed_km_per_s": 2.6, "lifetime_ps": 12, "percent_of_heat": 1.2}], "heat_capacity_weighted_anharmonic_linewidth_percent_of_frequency": 5.8, "cubic_forces_at_classical_thermal_displacements_percent_of_harmonic": 22, "four_phonon_percent_of_heat_carrying_phonons_scattering": 28, "tunnelling_percent_of_conductivity": 15}, "ground_state": {"method": "r²SCAN", "program": "dft", "energy_above_hull_meV_per_atom": 2, "magnetic_order": "none"}, "notes_on_the_results": {"notes": ["The conductivity would be 40% higher without four-phonon scattering, and unchanged in the relaxation-time approximation.", "Our own correction for the longest sound waves, which phono3py's mesh samples poorly, gives 7% of the conductivity.", "The grains' walls are taken to scatter every phonon. The conductivity in grains includes 0.33 W/(m K) of tunnelling, which was calculated again with the walls' scattering added to the modes' widths. The values by axis within one grain include tunnelling.", "Tunnelling isn't calculated again for the mean values without four-phonon scattering and with one isotope of each element, but is held at 0.33 W/(m K).", "By the fitted force constants, the lowest optical mode at Γ is 87 cm⁻¹, moving the atoms mostly perpendicular to c, with 50% of its kinetic energy on K, 29% on Na and 21% on O; and the lowest mode of the waves that double the cell, at M, is 19 cm⁻¹, moving the atoms mostly perpendicular to c, with 86% of its kinetic energy on K and 12% on Na. Under 40 cm⁻¹ the fit can be off by tens of cm⁻¹, and can hide a weak instability. A mode can be low because its atoms are heavy, so these shares needn't show which atom is held most loosely.", "At 300 K its phonons are strongly damped. Heat then also shifts their frequencies, which is left out, and can change the value by a third or more.", "A separate calculation of its harmonic spectrum, by frozen waves, found no imaginary mode at its own wavevectors."]}, "run_times": {"this_property": ["Drawing of randomly displaced supercells: 1 s on 4 vCPUs (AMD EPYC).", "r²SCAN single point, 112 runs: from 4 s (18 atoms, 12 k-points) to 21 s (30 atoms, 12 k-points) on 4 vCPUs, summing to 16 min.", "r²SCAN DFPT permittivity and Born charges with their ground state (6 atoms, 96 k-points, further k-points of its own for the field's response): 13 s on 4 vCPUs (AMD EPYC).", "phono3py and FourPhonon, phonon Boltzmann transport with three-phonon scattering and randomly sampled four-phonon processes, after a fit of force constants to given forces (6 atoms, 2,025 three-phonon q-points): 3.5 min on 16 vCPUs (Intel Xeon).", "Together these used 2.0 vCPU-hours."]}}